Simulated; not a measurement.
{"formula": "Fr2PS5", "space_group": "P-1", "property": "electric field gradients and quadrupole couplings", "method": {"name": "r²SCAN+rVV10", "program": "dft", "known_error": "In our tests on 74 crystals, 83 quadrupole couplings of various elements lay typically 10% from the measured ones, and within 25% four times in five, though small ones can be far off."}, "notes": ["The gradients are for atoms at rest. Vzz is the tensor's principal value of largest size. A coupling is the size of eQVzz/h, for the isotope's tabulated quadrupole moment Q (Stone, IAEA, INDC(NDS)-0833, 2021). A site's number counts its element's sites in the structure's order.", "We haven't compared a gradient at Fr1 and Fr2 with measurement, so the known error doesn't cover it.", "The values leave out spin–orbit coupling.", "The remaining notes are on the crystal's structure and ground state.", "Nearly all the compounds of Fr from which the hull is built are copies of like elements' compounds, so a missing competing phase is likelier than usual.", "The gap in r²SCAN+rVV10 is typically 20 to 30% too narrow, by our tests."], "caution": "Some of these results are doubtful; see the notes after them.", "values": {"sites": {"Fr1": {"Vzz_1e21_V_per_m2": -7.51, "asymmetry": 0.46}, "Fr2": {"Vzz_1e21_V_per_m2": 9.91, "asymmetry": 0.78}, "P": {"Vzz_1e21_V_per_m2": 4.44, "asymmetry": 0.29}, "S1": {"Vzz_1e21_V_per_m2": 18.7, "asymmetry": 0.15, "Vzz_axis": "towards a neighbouring P", "isotope": "33S", "quadrupole_coupling_size_MHz": 31.3, "highest_NQR_line_MHz": 15.7}, "S2": {"Vzz_1e21_V_per_m2": 18.2, "asymmetry": 0.24, "Vzz_axis": "along c (towards a neighbouring P)", "isotope": "33S", "quadrupole_coupling_size_MHz": 30.6, "highest_NQR_line_MHz": 15.4}, "S3": {"Vzz_1e21_V_per_m2": 18.7, "asymmetry": 0.18, "Vzz_axis": "towards a neighbouring P", "isotope": "33S", "quadrupole_coupling_size_MHz": 31.4, "highest_NQR_line_MHz": 15.8}, "S4": {"Vzz_1e21_V_per_m2": -28.6, "asymmetry": 0.5, "Vzz_axis": "at 88° to its shortest bond (to S)", "isotope": "33S", "quadrupole_coupling_size_MHz": 48.0, "highest_NQR_line_MHz": 25.0}, "S5": {"Vzz_1e21_V_per_m2": 21.5, "asymmetry": 0.95, "Vzz_axis": "at 15° to its shortest bond (to S)", "isotope": "33S", "quadrupole_coupling_size_MHz": 36.1, "highest_NQR_line_MHz": 20.6}}}, "structure": {"cell": {"a": 7.163, "b": 7.253, "c": 9.795, "alpha": 87.22, "beta": 87.63, "gamma": 87.12}, "sites": [["Fr", "2i", 0.1874, 0.3455, 0.3511], ["Fr", "2i", 0.2236, 0.7798, 0.97], ["P", "2i", 0.2577, 0.2829, 0.772], ["S", "2i", 0.0359, 0.163, 0.703], ["S", "2i", 0.2731, 0.2781, 0.9781], ["S", "2i", 0.3148, 0.5216, 0.672], ["S", "2i", 0.4167, 0.8956, 0.4597], ["S", "2i", 0.4923, 0.9052, 0.2592]], "relaxed_in": "r²SCAN+rVV10", "starting_structure": "a guess, made by putting other elements into another crystal's structure, with its cell estimated from like compounds, by learned potentials and a fit to DFT's volumes"}, "ground_state": {"method": "r²SCAN+rVV10", "program": "dft", "energy_above_hull_meV_per_atom": 0, "magnetic_order": "none"}, "notes_on_the_results": {"notes": ["By Löwdin's projections, S3's p orbital along the axis of Vzz holds 1.19 electrons, and the two across it 1.79 each on average; S4's p orbital along the axis of Vzz holds 1.88 electrons, and the two across it 1.13 each on average; S5's p orbital along the axis of Vzz holds 1.03 electrons, and the two across it 1.64 each on average. These counts move charge from anions to cations, so they compare only between sites with like neighbours, and to about 0.03 electron. In our tests such counts followed large changes of a gradient, but not always those of about 10%.", "Where the asymmetry is near 1, Vzz's sign and axis say little."]}, "run_times": {"this_property": ["r²SCAN+rVV10 single point with electric field gradients (16 atoms, 80 k-points): 24 s on 16 vCPUs (Intel Xeon).", "r²SCAN+rVV10 single point (16 atoms, 80 k-points): 48 s on 16 vCPUs (Intel Xeon).", "Together these used 19 vCPU-minutes."]}}